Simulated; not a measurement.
{"formula": "Sr3Ca2(PO4)3F", "space_group": "P1", "property": "surface energy and band edges", "of": {"face": "(1 0 1)", "terminations": ["O, with Sr (out of SrCa) at 0.49 Å and 2 O at 1.08 Å beneath it as cut", "O, with Ca (out of SrCa) at 0.38 Å, O at 0.62 Å, O at 0.74 Å and SrPO at 1.19 Å beneath it as cut"]}, "method": {"name": "r²SCAN on a slab", "program": "dft"}, "notes": ["The cut isn't flat, but goes round some atoms.", "The cut breaks 9.5 Sr–O (2.46 to 3.07 Å), 6.7 Ca–O (2.37 to 2.75 Å), 1.0 Ca–F (2.31 Å) and 1.0 Sr–F (2.39 Å) bonds per nm², for the two new faces together.", "The slab's two sides differ, so its energy and stress are their means, and any pair of numbers is in the order of the terminations.", "The slab is bare and stoichiometric. A learned potential (PET-OMat) chose its cut.", "The remaining notes are on the crystal's structure and ground state.", "The gap in r²SCAN is typically 20 to 30% too narrow, by our tests."], "caution": "Some of these results are doubtful; see the notes after them.", "values": {"mean_surface_energy_J_per_m2": null, "ionisation_energy_eV": null, "electron_affinity_eV": null}, "structure": {"cell": {"a": 7.127, "b": 9.553, "c": 9.577, "alpha": 119.84, "beta": 90.12, "gamma": 90.12}, "sites": [["Sr", "1a", 0, 0, 0], ["Sr", "1a", -0.002, 0.7781, 0.2656], ["Sr", "1a", 0.2501, 0.3508, 0.92], ["Sr", "1a", 0.4962, 0.0334, 0.4917], ["Sr", "1a", 0.7506, 0.6848, 0.5826], ["Sr", "1a", 1.0061, 0.2757, 0.4914], ["Ca", "1a", 0.2522, 0.6954, 0.5829], ["Ca", "1a", 0.5054, 0.2616, 0.2432], ["Ca", "1a", 0.5008, 0.7635, 0.994], ["Ca", "1a", 0.7469, 0.3535, 0.9189], ["P", "1a", -0.0004, 0.0522, 0.6542], ["P", "1a", 0.005, 0.6193, 0.8806], ["P", "1a", 0.0064, 0.3863, 0.2226], ["P", "1a", 0.5064, 0.4157, 0.6178], ["P", "1a", 0.504, 0.9861, 0.8508], ["P", "1a", 0.5019, 0.6465, 0.2801], ["O", "1a", 0.0198, 0.6769, 0.7566], ["O", "1a", 0.0149, 0.869, 0.5892], ["O", "1a", 0.0248, 0.5103, 0.4036], ["O", "1a", 0.1804, 0.1174, 0.6188], ["O", "1a", 0.1857, 0.2828, 0.1603], ["O", "1a", 0.1832, 0.6658, 0.9867], ["O", "1a", 0.3284, 0.7566, 0.33], ["O", "1a", 0.3489, 0.3248, 0.4947], ["O", "1a", 0.3318, 0.9356, 0.9125], ["O", "1a", 0.4872, 0.9054, 0.6659], ["O", "1a", 0.471, 0.5995, 0.7086], ["O", "1a", 0.4881, 0.5436, 0.3636], ["O", "1a", 0.519, 0.1717, 0.9325], ["O", "1a", 0.5203, 0.3526, 0.7376], ["O", "1a", 0.5144, 0.5408, 0.0955], ["O", "1a", 0.6864, 0.3828, 0.5182], ["O", "1a", 0.6777, 0.9141, 0.8879], ["O", "1a", 0.6766, 0.7552, 0.3469], ["O", "1a", 0.8352, 0.0873, 0.572], ["O", "1a", 0.8383, 0.2729, 0.1941], ["O", "1a", 0.8341, 0.6983, 0.9914], ["O", "1a", 0.9708, 0.1429, 0.8384], ["O", "1a", 0.9821, 0.434, 0.7945], ["O", "1a", 0.9772, 0.4742, 0.1255], ["F", "1a", 0.0531, 0.0189, 0.256], ["F", "1a", 0.5343, 0.0112, 0.2254]], "relaxed_in": "r²SCAN", "starting_structure": "a calculated one from the Materials Project", "slab": {"atoms": 126, "thickness_A": 16.2, "surface_cell": {"a": 9.55, "b": 11.95, "gamma": 113.4}}}, "ground_state": {"method": "r²SCAN", "program": "dft", "energy_above_hull_meV_per_atom": 4, "magnetic_order": "none"}, "notes_on_the_results": {"notes": ["As cut, the slab has an electric field inside, from a polar cut or from charge that passes between its sides, and it wasn't relaxed. Another termination of this face needn't have one. Such a field tilts a slab's levels, and makes its energy depend on its thickness. So its figures are unreliable, and none is given as a value."], "on_the_method": {"known_error": "None applies, since it gives no value."}}, "run_times": {"this_property": ["The learned potential PET-OMat, first guess at the structure, which DFT may not use (42 atoms): 21 s on 4 vCPUs (AMD EPYC).", "The learned potential PET-OMat, screening and relaxations of candidate slabs, 6 runs (at most 128 atoms): from 2.7 min (1 face) to 11 min (12 faces) on 16 vCPUs (AMD EPYC), summing to 28 min.", "r²SCAN single point, 12 runs: from 25 s (42 atoms, 3×3×3 k-mesh) to 3.0 min (126 atoms, 9 k-points, cell with vacuum) on 16 vCPUs, summing to 15 min.", "r²SCAN single point with band energies, 2 runs (42 atoms, bands at 1 k-point): 16 s (12 k-points) and 19 s (18 k-points) on 16 vCPUs (Intel Xeon).", "HSE06 single point (42 atoms, 12 k-points): 27 s on 16 vCPUs (AMD EPYC).", "Together these used 12 vCPU-hours.", "These runs were for 6 cuts of its faces together."]}}